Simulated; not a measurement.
{"formula": "Ta2O5", "space_group": "C2/c", "property": "a dopant's or impurity's charge states, levels and formation energy", "of": {"defect": "Cl on O's site", "site": ["O", "4e", 0, 0.1033, 0.25]}, "series": ["Guests on O's site in Ta2O5 (C2/c)", "Cl on O's site in different crystals"], "results": {"r²SCAN": {"method": {"name": "r²SCAN supercell at one k-point, searched from several starting structures in PBEsol, corrected for its size, and set against HSE06's band edges, with the energies of the states that are stable or nearly so from a larger supercell of 168 atoms", "program": "VASP 6.6.1 for the supercells and the alignment of the band edges, and our DFT code for the host's permittivities, gap in HSE06 and competing phases, with our own scripts for the search, the relaxations and the size correction", "known_error": "As it's run here, 16 levels of single donors were 0.12 eV from measured ones on average, or 39% of their mean depth. It gave no value for 4 more, which may be the harder ones. The tests of the method as it's run here weren't blind: the calculation, and our rules for which values count, were refined after results on those cases had been seen, though nothing was fitted to them. With earlier builds and no larger supercell, a blind test missed our pass mark on 20 donors, whose depths were 0.15 eV from measured ones on average (75% of the mean depth). Formation energies were checked only for 8 interstitial 3d metals in Si, and were 0.43 eV (16%) from measured ones on average, and mostly too low.", "formation_energies": "They are VASP's, all lowered by 0.16 eV, which is our DFT code's difference from it on single points at a charge of +1, each with its own elements. That is because VASP's PAW files here are lighter."}, "values": {"host_band_gap_in_HSE06_eV": 4.74, "stable_charges": [1, 0], "further_charges_may_be_stable": true, "transition_levels": [{"charges": "+1/0", "rests_on": "the carrier's orbital in the distorted cell without it, which avoids self-interaction", "above_valence_band_eV": 4.33, "below_conduction_band_eV": 0.41, "kind": "electron localised at the defect"}], "formation_energy_with_fermi_level_at_valence_band_top_eV": {"+1": -2.55, "0": 1.78}, "formation_energy_with_fermi_level_in_mid_gap_eV": -0.18, "growth_for_these_energies": {"favours_the_defect": "most", "chemical_potentials_from_elements_at_0_K_eV": {"Cl": -2.05, "O": -4.21}, "in_equilibrium_with": ["solid Ta₂Cl₅ from the Materials Project"]}, "unpaired_electrons": {"+1": 0, "0": 1}, "capture_of_a_carrier": {"charge_before": 0, "captures": "hole", "zero_phonon_line_eV": 4.33, "relaxation_energy_eV": 0.61, "mean_phonon_energy_meV": 77, "huang_rhys_factor": 8.0, "classical_barrier_to_nonradiative_capture_eV": 5.64, "emission_peak_if_radiative_eV": 3.72, "emission_width_at_300_K_eV": 0.54}}, "bader_charges": {"method": "Bader's partition of r²SCAN's density in our DFT code, on VASP's structures and spins, in units of e. They are usually much smaller than formal charges.", "by_the_cell's_charge": {"+1": {"guest": -0.61, "atom_that_it_replaces": -1.18, "nearest_neighbours": [{"element": "Ta", "count": 2, "mean_charge": 2.99, "in_the_perfect_crystal": 3.05}, {"element": "O", "count": 6, "mean_charge": -1.21, "in_the_perfect_crystal": -1.21}]}}}, "second_code": {"method": "Our DFT code repeated the stable states in r²SCAN as single points on VASP's structures and spins, with its own PAW files and its own energies of the elements. It then searched each for a lower electronic state, with the spin free and the atoms held. The structures, the band edges, any change in a larger supercell and any hydrogen-like estimate are taken from the first calculation, so those aren't checked. For a localised carrier only the closed shell at its structure was repeated, since its energy is taken from that.", "levels_above_valence_band": {"(+1/0)": {"VASP_eV": 4.33, "dft_eV": 4.35, "difference_as_percent_of_the_gap": 0.4}}, "formation_energy_from_the_elements_in_mid_gap": {"VASP_eV": 2.15, "dft_eV": 1.99, "difference_as_percent": -7.4}, "search_by_charge": {"+1": "It found no state more than 0.05 eV lower."}}}, "HSE06": {"method": {"name": "HSE06 supercell at one k-point, with the atoms relaxed from where r²SCAN left them after a search in PBEsol, and corrected for its size, with r²SCAN's changes of energy in a larger supercell of 168 atoms", "program": "Our DFT code, after the semilocal runs in VASP 6.6.1, with our own scripts for the search, the relaxations and the size correction", "known_error": "As it's run here, 19 levels of single donors were 0.10 eV from measured ones on average, or 32% of their mean depth. It gave no value for 1 more, which may be the harder ones. The tests of the method as it's run here weren't blind: the calculation, and our rules for which values count, were refined after results on those cases had been seen, though nothing was fitted to them. With an earlier build of VASP, no larger supercell and the atoms held, a blind test missed our pass mark on 20 donors, whose depths were 0.13 eV from measured ones on average (59% of the mean depth)."}, "values": {"host_band_gap_eV": 4.75, "stable_charges": [1, 0], "further_charges_may_be_stable": true, "transition_levels": [{"charges": "+1/0", "above_valence_band_eV": 4.53, "below_conduction_band_eV": 0.22}], "capture_of_a_carrier": {"charge_before": 0, "captures": "hole", "zero_phonon_line_eV": 4.53, "relaxation_energy_eV": 0.66, "mean_phonon_energy_meV": 80, "huang_rhys_factor": 8.2, "classical_barrier_to_nonradiative_capture_eV": 5.67, "emission_peak_if_radiative_eV": 3.87, "emission_width_at_300_K_eV": 0.57}}}, "DD-RSH-CAM": {"method": {"name": "DD-RSH-CAM supercell at one k-point, with the atoms relaxed from where r²SCAN left them after a search in PBEsol, and corrected for its size, with r²SCAN's changes of energy in a larger supercell of 168 atoms", "program": "Our DFT code, after the semilocal runs in VASP 6.6.1, with our own scripts for the search, the relaxations and the size correction", "known_error": "As it's run here, 20 levels of single donors were 0.15 eV from measured ones on average, or 50% of their mean depth, and mostly too deep. The tests of the method as it's run here weren't blind: the calculation, and our rules for which values count, were refined after results on those cases had been seen, though nothing was fitted to them. With an earlier build of VASP, no larger supercell and the atoms held, a blind test missed our pass mark on 17 donors, whose depths were 0.19 eV from measured ones on average (79% of the mean depth)."}, "values": {"host_band_gap_eV": 5.64, "stable_charges": [1, 0], "further_charges_may_be_stable": true, "transition_levels": [{"charges": "+1/0", "above_valence_band_eV": 5.12, "below_conduction_band_eV": 0.53}], "capture_of_a_carrier": {"charge_before": 0, "captures": "hole", "zero_phonon_line_eV": 5.12, "relaxation_energy_eV": 0.81, "mean_phonon_energy_meV": 85, "huang_rhys_factor": 9.5, "classical_barrier_to_nonradiative_capture_eV": 5.76, "emission_peak_if_radiative_eV": 4.31, "emission_width_at_300_K_eV": 0.64}}}}, "agreement": "The functionals r²SCAN, HSE06 and DD-RSH-CAM agree that this defect can turn positive (a donor level), and that it is stable at a charge of +1 and 0. A level counts here however deep it is, and needn't dope the crystal. Further charges may be stable in each. The one level that can be compared is (+1/0): r²SCAN, HSE06 and DD-RSH-CAM put it 91%, 95% and 91% of the way up their gaps, and differ by 4% of the gap. These results aren't independent: the hybrids start from r²SCAN's structures and spins, or from each other's, and try no other charge, and r²SCAN takes HSE06's band edges.", "formation_energy_from_the_elements_in_mid_gap": {"about": "The guest comes from its element at 0 K, and any atom that it replaces returns to its own, so no compound limits their chemical potentials. The Fermi level is in the middle of HSE06's gap, and each method has its own lowest charge there. The elements have r²SCAN's structures and magnetic orders in each method, but for weak moments and moves worth under 0.05 eV, and any change that r²SCAN found in a larger supercell is added in each. Unless it's noted otherwise, the r²SCAN and rev-vdW-DF2 values are VASP's, shifted by our DFT code's difference from it on single points in r²SCAN. The HSE06 value comes from the same code and supercells as its levels, with no dispersion forces. The rev-vdW-DF2 value comes from single points in VASP on r²SCAN's structures and spins, at each charge within 0.5 eV of the lowest in r²SCAN. HSE06's and rev-vdW-DF2's formation energies haven't been checked against measurements.", "r²SCAN": {"program": "VASP, shifted towards our DFT code", "charge": 1, "energy_eV": 1.99}, "HSE06": {"program": "our DFT code", "charge": 1, "energy_eV": 1.97, "by_charge_with_fermi_level_at_valence_band_top_eV": {"+1": -0.41, "0": 4.12}}, "rev-vdW-DF2": {"program": "VASP, shifted towards our DFT code", "charge": 1, "energy_eV": 1.97}, "agreement": {"on_the_sign": "they agree", "spread_eV": 0.02, "spread_as_percent_of_the_mean_size": 1}}, "explaining_quantities": {"about": "These are for the first supercell, and the charges that came out stable, except those whose energy is only an estimate. Each functional relaxes from the last one's structure, and stops once it's predicted to gain under 8 meV more (16 in r²SCAN, after its first step), so distances may be a few hundredths of an Å off its own minimum, or still the last one's. One k-point can split bonds that should be equal, by as much as 6% for a soft centre in a narrow gap, and so a splitting of that size doesn't show a real distortion. A guest's move off its site may be false too. Orbitals are Kohn–Sham ones at the supercell's one k-point, which misses the band edges, and count from that functional's own valence-band top with no correction for the cell's charge, so they aren't transition levels. The nearest atoms needn't all be bonded.", "host_band_edges_on_r²SCAN's_structure_with_the_mean_potentials_aligned": {"r²SCAN": {"valence_band_top_eV": 0.0, "conduction_band_bottom_eV": 3.63}, "HSE06": {"valence_band_top_eV": -0.72, "conduction_band_bottom_eV": 4.02}}, "host_static_permittivity_in_r²SCAN_principal_values": [20.1, 29.1, 47.3], "r²SCAN": {"moments_and_shares": "within VASP's atomic spheres", "nearest_atoms_of_the_replaced_atom_Å": {"Ta": [1.91, 1.91]}, "by_charge": {"+1": {"nearest_atoms_Å": {"Ta": [2.42, 2.43], "O": [2.77, 2.81, 2.88, 2.89, 2.93, 2.93, 3.01, 3.02]}, "guest_off_its_site_Å": 0.48, "largest_move_of_a_host_atom_Å": 0.29, "the_cell's_moment_μB": 0, "highest_filled_orbital": {"eV": -0.12, "percent_on_the_guest": 2}, "lowest_empty_orbital": {"eV": 3.7, "percent_on_the_guest": 0}}, "0": {"nearest_atoms_Å": {"Ta": [2.4, 2.4], "O": [2.76, 2.77, 2.86, 2.88, 2.92, 2.99]}, "guest_off_its_site_Å": 0.54, "largest_move_of_a_host_atom_Å": 0.25, "percent_of_the_trapped_carrier_on_the_guest": 1}}}, "HSE06": {"moments_and_shares": "Hirshfeld's and Voronoi's, in our DFT code", "nearest_atoms_of_the_replaced_atom_Å": {"Ta": [1.91, 1.91]}, "by_charge": {"+1": {"nearest_atoms_Å": {"Ta": [2.44, 2.44], "O": [2.78, 2.82, 2.88, 2.89, 2.93, 2.94, 3.01, 3.02]}, "guest_off_its_site_Å": 0.52, "largest_move_of_a_host_atom_Å": 0.3, "the_cell's_moment_μB": 0, "highest_filled_orbital": {"eV": -0.13, "percent_on_the_guest": 4}, "lowest_empty_orbital": {"eV": 4.83, "percent_on_the_guest": 1}}, "0": {"nearest_atoms_Å": {"Ta": [2.4, 2.41], "O": [2.78, 2.78, 2.86, 2.89, 2.92, 2.98]}, "guest_off_its_site_Å": 0.57, "largest_move_of_a_host_atom_Å": 0.27, "the_cell's_moment_μB": 1, "moment_on_the_guest_μB": 0.04, "highest_filled_orbital": {"eV": 4.05, "percent_on_the_guest": 5}, "lowest_empty_orbital": {"eV": 4.84, "percent_on_the_guest": 1}}}}, "DD-RSH-CAM": {"moments_and_shares": "Hirshfeld's and Voronoi's, in our DFT code", "nearest_atoms_of_the_replaced_atom_Å": {"Ta": [1.9, 1.9]}, "by_charge": {"+1": {"nearest_atoms_Å": {"Ta": [2.44, 2.44], "O": [2.81, 2.85, 2.89, 2.9, 2.94, 2.94, 3.01, 3.02]}, "guest_off_its_site_Å": 0.54, "largest_move_of_a_host_atom_Å": 0.3, "the_cell's_moment_μB": 0, "highest_filled_orbital": {"eV": -0.14, "percent_on_the_guest": 7}, "lowest_empty_orbital": {"eV": 5.73, "percent_on_the_guest": 1}}, "0": {"nearest_atoms_Å": {"Ta": [2.41, 2.42], "O": [2.8, 2.8, 2.87, 2.89, 2.92, 2.98]}, "guest_off_its_site_Å": 0.6, "largest_move_of_a_host_atom_Å": 0.28, "the_cell's_moment_μB": 1, "moment_on_the_guest_μB": 0.04, "highest_filled_orbital": {"eV": 4.2, "percent_on_the_guest": 5}, "lowest_empty_orbital": {"eV": 5.74, "percent_on_the_guest": 1}}}}}, "structure": {"host": {"relaxed_in": "r²SCAN", "relaxed_by": "our DFT code", "cell": {"a": 12.823, "b": 4.867, "c": 5.535, "beta": 103.8}, "sites": [["Ta", "8f", 0.1403, 0.2463, 0.2657], ["O", "4e", 0, 0.1033, 0.25], ["O", "8f", 0.1103, 0.4453, 0.9752], ["O", "8f", 0.2049, 0.0705, 0.6276]], "starting_structure": "a calculated one from the Open Quantum Materials Database"}, "defect_in_r²SCAN": {"supercell_vectors_Å": [[6.411, -7.301, 0.028], [-7.755, -2.434, 5.341], [-5.068, -7.301, -5.397]], "the_16_nearest_atoms_from_the_guest_by_charge_Å": {"+1": [["Ta", -2.02, 1.32, -0.11], ["Ta", 2.03, 1.32, 0.11], ["O", 1.12, -2.18, 1.29], ["O", -1.14, -2.23, -1.27], ["O", 0.66, -0.51, -2.76], ["O", -0.67, -0.49, 2.77], ["O", -2.84, -0.33, 0.66], ["O", 2.84, -0.33, -0.66], ["O", -2.17, 0.34, -2.06], ["O", 2.17, 0.34, 2.07], ["O", 1.08, 2.65, 1.2], ["O", -1.08, 2.66, -1.18], ["O", 1.79, 2.15, -1.49], ["O", -1.78, 2.16, 1.49], ["Ta", -1.13, -1.2, -2.8], ["Ta", 1.11, -1.15, 2.85]], "0": [["Ta", 1.97, 1.36, 0.12], ["Ta", -1.96, 1.37, -0.09], ["O", 1.14, -2.14, 1.32], ["O", -1.12, -2.19, -1.27], ["O", 0.69, -0.45, -2.74], ["O", -0.64, -0.44, 2.78], ["O", -2.83, -0.26, 0.68], ["O", -2.14, 0.4, -2.05], ["O", 2.9, -0.32, -0.67], ["O", 2.18, 0.39, 2.08], ["O", -1.05, 2.72, -1.17], ["O", -1.73, 2.21, 1.51], ["O", 1.81, 2.18, -1.51], ["Ta", -1.1, -1.15, -2.8], ["O", 1.13, 2.76, 1.22], ["Ta", 1.14, -1.1, 2.87]]}}}, "notes": {"on all the methods": ["Charges from +1 to −1 were calculated, in a supercell of 70 atoms whose images lie 9.7 Å apart. There, at one mean-value k-point, away from Γ, VASP relaxed 34 defect structures with PBEsol, and then, with r²SCAN, the best at each charge that the defect held. A relaxation stops, often at its first step in the second functional, once it is predicted to gain under 4 meV more in the first or 8 meV in the second (16 after its first step), and that gain is counted. One that runs out of steps may have up to 50 meV left. The size correction (after Kumagai and Oba) uses a static permittivity of 20 to 47 by axis. Of the structures in PBEsol, 4 began from random distortions on the reported site, at a charge of +1. Where PBEsol left other forms near the best there, the lowest few were relaxed in r²SCAN too. That stage found no clearly lower state that is counted. Each of three sites of O had its own search through the charges. The numbers here are for the site O1, on which the defect costs least in r²SCAN, to within 0.05 eV, at a charge of 0.", "At a charge of −1 the extra electrons spread widely from each of the search's usual starting structures that settled in PBEsol, whose conduction band lies too low. So three distorted starting structures were relaxed again at a k-point where that band lies 0.08 eV higher. None gave a settled structure with those electrons localised in the gap. A DX centre isn't ruled out.", "The levels on the other sites are only for information, and are from r²SCAN's energies in the first supercell, counted from HSE06's valence-band top. On O2 it costs 0.21 eV more in mid-gap, and has (+1/0) at 4.10 eV. On O3 it costs 0.82 eV more in mid-gap, and has (+1/0) at 4.37 eV.", "Only the nearest neighbours are listed, so longer bonds may be left out.", "An element's sites are numbered in the order in which the structure lists them.", "Every value leaves out spin–orbit coupling, which in r²SCAN narrows the host's gap by 0.03 eV (1%).", "The host was relaxed with its symmetry kept. On a coarser k-mesh that both codes took, VASP's gap with the supercell's PAW files differs from our DFT code's in HSE06 by −0.093 eV (−2.0%), and in DD-RSH-CAM by −0.162 eV (−2.9%). The conduction-band bottom is set by our DFT code's gap, so depths below it from VASP's cells would change by as much against VASP's own.", "DD-RSH-CAM's share of exact exchange comes from the electronic permittivity in r²SCAN, and wasn't made self-consistent. Fitted to the screening in the random-phase approximation on r²SCAN's bands, its inverse range is 1.43 Å⁻¹.", "The search can still miss a lower structure. In 91 settled defects of a random sample, twelve further random starting structures at each charge that they held lowered the least energy at some Fermi level by over 0.1 eV in 11, in r²SCAN's first supercell. The median of those falls was 0.4 eV (17% of the gap), and the largest 1.9 eV. Counting unstable charges too, 27 of 424 states fell by over 0.1 eV. This record's values include no such further random structures.", "To scale any error here, 0.1 eV is 2.1% of this crystal's gap in HSE06. The tests and other runs of ours that the methods' notes cite mostly used earlier builds of the programs."], "on r²SCAN": ["Aligned by the mean electrostatic potential, HSE06's valence-band top lies 0.72 eV below r²SCAN's, and its conduction-band bottom 0.39 eV above r²SCAN's, whose gap is 3.63 eV with the supercell's settings. Unless it is said below, a deep level stays put while those edges move, so its depth changes by that edge's shift.", "With r²SCAN, VASP also relaxed the states that are stable or nearly so in a larger supercell, of 168 atoms whose images lie 12.8 Å apart, and corrected them likewise. That changed their energies by 0.00 eV at +1 and 0.00 eV at 0 with the electron trapped. The results include those changes, while the structures and the relaxation that follows a capture are the first cell's. Any other charge takes the change of the nearest one that was repeated without a trapped carrier. Counting from the valence-band top, the first cell alone gave (+1/0) at 4.33 eV.", "At the level (+1/0) the electron is localised on a single Ta (one with 1 Cl and 5 O neighbours). Its energy is taken from the orbital that it fills, in the distorted cell with that orbital empty, since r²SCAN would spread it out, and moves with the conduction-band bottom from r²SCAN to HSE06. It isn't known whether the defect can turn negative, since no starting structure put a second electron into the first one's distortion.", "At a charge of +1, it has 2 Ta at 2.42 Å and 6 O at 2.77 to 2.93 Å, where O had 2 Ta at 1.91 Å and 4 O at 2.94 to 2.99 Å, and lies 0.5 Å off the site. At a charge of 0 the defect has the localised electron. 51% of its orbital is on one Ta, with 11% on another Ta nearby. The first Ta's 5 bonds to O, of 1.82 to 2.20 Å, change by between −0.01 and +0.09 Å, and its bond to Cl, of 2.43 Å, shortens by 0.03 Å.", "At a charge of 0 the defect can capture a hole from the valence-band top, which frees 4.33 eV. The atoms then move, by 1.9 amu^½ Å in mass-weighted distance, and give 0.61 eV to phonons, so the emission peaks at 3.72 eV. Of that relaxation, 0.31 eV is the correction for the cell's size, mostly for the ions' polarisation beyond it. The motion and its forces are only those within the cell. By the forces that set off that motion, the phonons' mean energy is 77 meV, and so the Huang–Rhys factor is 8.0. That makes the band 0.51 eV wide at half its height in the cold, and 0.54 eV at 300 K. The two states' parabolas cross 5.6 eV up, which is the classical barrier to capture without light. Any error in HSE06's gap passes into these energies. Stiff modes rule the phonons' mean energy, so the Huang–Rhys factor is a lower bound. The hole is taken from its band's edge, though by this method it first traps itself in this crystal, by 0.50 eV, which would lower the zero-phonon line by as much. In our tests of an earlier version of this method in GaN, emission peaks were 0.15 to 0.9 eV too low, or 4 to 26% of its gap.", "Cl₂ and O₂ are taken as no richer than at 1000 K and 1 bar, and all else is at 0 K. With the Fermi level less than 2.55 eV above the valence-band top its energy is below zero, so it would form until it had pushed the Fermi level back.", "The supercell's shape and volume were held, and the strain around this Cl reaches its images, so the formation energies may be too high or too low.", "In such a compound of Ta, HSE06's gap may be too wide as well as too narrow, and the levels' depths err with it. The edges' error also passes into the formation energies of charged states, and of those with a shallow or localised carrier.", "The chemical potentials rest on energies at 0 K in r²SCAN, by our DFT code, of the elements, the host and any competing phases, each relaxed within its symmetry and searched for lower magnetic states in small cells. Those phases were picked from lists of known and predicted crystals by earlier calculations and learned potentials' estimates, so one may have been missed. Unmeasured cells that seem to be only the host with a little of the guest weren't counted.", "The formation energy depends only on the difference between the two chemical potentials, and other pairs may give the same.", "The potentials depend on a compound of which our lists have no measured structure. If it isn't really so stable, the defect would usually cost less."], "on HSE06": ["Our DFT code then relaxed the perfect cell and two of the defect's structures in HSE06, on the same lattice. The perfect cell's atoms moved by up to 0.04 Å, which gained 0.10 eV, and the defect's structures were given the same moves beforehand. The valence-band top and the gap of 4.75 eV are HSE06's by our DFT code for the crystal's own cell, whose atoms were relaxed likewise, but on a k-mesh and with its symmetry kept. That widened the gap by 0.01 eV.", "At each structure's end our DFT code searched for a lower electronic state, with the net spin free. The atoms were held in that search, so it can miss a state that is lower only once they have moved. For the states that count it found none more than 0.03 eV lower.", "With r²SCAN, VASP also relaxed the states that are stable or nearly so in a larger supercell, of 168 atoms whose images lie 12.8 Å apart, and corrected them likewise. That changed their energies by 0.00 eV at +1 and 0.00 eV at 0. HSE06 wasn't run in that cell, and its energies at those charges are given the same changes. Any other charge takes the change of the nearest one that was repeated without a trapped carrier. Where its own electron is spread and not trapped, that state takes the change of the one without it.", "As the Fermi level rises through the gap, the defect's charge goes from +1 to 0. (+1/0) lies 4.53 eV above the valence-band top and 0.22 eV below the conduction-band bottom. No negative state was found to be stable in the gap (but no starting structure put a second electron into the first one's distortion).", "Counting from the valence-band top, the study from r²SCAN's energies, in HSE06's gap of 4.74 eV on r²SCAN's structure, has (+1/0) at 4.33 eV. That study's energy at a charge of 0 isn't plain r²SCAN's, whose self-interaction tends to spread a carrier. The trapped electron's energy is taken from its orbital, as calculated in the same structure without that carrier.", "At a charge of +1, it has 2 Ta at 2.44 Å and 6 O at 2.78 to 2.94 Å, where O had 2 Ta at 1.90 Å and 4 O at 2.97 to 3.00 Å, and lies 0.5 Å off the site. At a charge of 0, with one unpaired electron and 52% of the atoms' spin on one Ta, it has 2 Ta at 2.41 Å and 5 O at 2.78 to 2.92 Å, where O had 2 Ta at 1.90 Å and 3 O at 2.98 Å, and lies 0.6 Å off the site.", "The defect's own relaxation in HSE06 gained 0.01 eV at +1 and 0.02 eV at 0. With self-interaction taken out, the study in r²SCAN traps an electron 0.41 eV from the conduction-band bottom, at a charge of 0. Methods can differ by half an eV or more on such a carrier, even on one structure.", "At a charge of 0 the defect can capture a hole from the valence-band top, which frees 4.53 eV. The atoms then move, by 2.1 amu^½ Å in mass-weighted distance, and give 0.66 eV to phonons, so the emission peaks at 3.87 eV. Of that relaxation, 0.31 eV is the correction for the cell's size, mostly for the ions' polarisation beyond it. The motion and its forces are only those within the cell. By the forces that set off that motion, the phonons' mean energy is 80 meV, and so the Huang–Rhys factor is 8.2. That makes the band 0.54 eV wide at half its height in the cold, and 0.57 eV at 300 K. The two states' parabolas cross 5.7 eV up, which is the classical barrier to capture without light. Any error in HSE06's gap passes into these energies. Stiff modes rule the phonons' mean energy, so the Huang–Rhys factor is a lower bound. This hybrid's light, as it's calculated here, wasn't checked against measurement.", "In such a compound of Ta, HSE06's gap may be too wide as well as too narrow, and the levels' depths err with it."], "on DD-RSH-CAM": ["Our DFT code then relaxed the perfect cell and two of the defect's structures in DD-RSH-CAM, on the same lattice. The perfect cell's atoms moved by up to 0.07 Å, which gained 0.39 eV, and the defect's structures were given the same moves beforehand. The valence-band top and the gap of 5.64 eV are DD-RSH-CAM's by our DFT code for the crystal's own cell, whose atoms were relaxed likewise, but on a k-mesh and with its symmetry kept. That widened the gap by 0.02 eV. DD-RSH-CAM's share of exact exchange falls from 100% at short range to 19% at long range, which is the inverse of the crystal's electronic permittivity, and is half way between at 0.3 Å. Where a band edge is made of d levels whose shell isn't full, DD-RSH-CAM's gap can be far too wide: by 1 to 3 eV in the monoxides from MnO to NiO (Liu et al., 2020, J. Phys.: Condens. Matter 32, 015502). In our tests it is 0.7 eV too wide in TiO₂, whose shell is empty, and in LiCoO₂, whose cobalt has no moment, it is 6.5 eV where HSE06 gives 4.2.", "At each structure's end our DFT code searched for a lower electronic state, with the net spin free. The atoms were held in that search, so it can miss a state that is lower only once they have moved. For the states that count it found none more than 0.03 eV lower.", "With r²SCAN, VASP also relaxed the states that are stable or nearly so in a larger supercell, of 168 atoms whose images lie 12.8 Å apart, and corrected them likewise. That changed their energies by 0.00 eV at +1 and 0.00 eV at 0. DD-RSH-CAM wasn't run in that cell, and its energies at those charges are given the same changes. Any other charge takes the change of the nearest one that was repeated without a trapped carrier. Where its own electron is spread and not trapped, that state takes the change of the one without it.", "As the Fermi level rises through the gap, the defect's charge goes from +1 to 0. (+1/0) lies 5.12 eV above the valence-band top and 0.53 eV below the conduction-band bottom. No negative state was found to be stable in the gap (but no starting structure put a second electron into the first one's distortion).", "Counting from the valence-band top, the study from r²SCAN's energies, in HSE06's gap of 4.7 eV, has (+1/0) at 4.33 eV. That puts (+1/0) 0.41 eV below HSE06's conduction-band bottom. That study's energy at a charge of 0 isn't plain r²SCAN's, whose self-interaction tends to spread a carrier. The trapped electron's energy is taken from its orbital, as calculated in the same structure without that carrier.", "At a charge of +1, it has 2 Ta at 2.44 Å and 6 O at 2.81 to 2.94 Å, where O had 2 Ta at 1.90 Å and 4 O at 3.00 Å, and lies 0.5 Å off the site. At a charge of 0, with one unpaired electron and 60% of the atoms' spin on one Ta, it has 2 Ta at 2.41 Å and 5 O at 2.80 to 2.92 Å, where O had 2 Ta at 1.90 Å and 3 O at 3.00 Å, and lies 0.6 Å off the site.", "The defect's own relaxation in DD-RSH-CAM gained 0.04 eV at +1 and 0.06 eV at 0. With self-interaction taken out, the study in r²SCAN traps an electron 0.41 eV from the conduction-band bottom, at a charge of 0. Methods can differ by half an eV or more on such a carrier, even on one structure.", "At a charge of 0 the defect can capture a hole from the valence-band top, which frees 5.12 eV. The atoms then move, by 2.1 amu^½ Å in mass-weighted distance, and give 0.81 eV to phonons, so the emission peaks at 4.31 eV. Of that relaxation, 0.32 eV is the correction for the cell's size, mostly for the ions' polarisation beyond it. The motion and its forces are only those within the cell. By the forces that set off that motion, the phonons' mean energy is 85 meV, and so the Huang–Rhys factor is 9.5. That makes the band 0.62 eV wide at half its height in the cold, and 0.64 eV at 300 K. The two states' parabolas cross 5.8 eV up, which is the classical barrier to capture without light. Any error in DD-RSH-CAM's gap passes into these energies. Stiff modes rule the phonons' mean energy, so the Huang–Rhys factor is a lower bound. This hybrid's light, as it's calculated here, wasn't checked against measurement."]}, "run_times": ["HSE06 single point, with a search for lower states, in our DFT code, 2 runs (70 atoms): 433 to 444 s each on 8 vCPUs (AMD EPYC, Intel Xeon).", "HSE06 relaxation, with a search for lower states, in our DFT code (70 atoms): 16 s on one H200.", "HSE06 band edges of the host in our DFT code (14 atoms): 24 s on 16 vCPUs (AMD EPYC).", "HSE06 relaxation of the host's own cell in our DFT code (14 atoms): 191 s on 8 vCPUs (Intel Xeon).", "HSE06 band edges of the host in our DFT code (14 atoms): 157 s on 8 vCPUs (Intel Xeon).", "HSE06 relaxation, with a search for lower states, in our DFT code, 2 runs (70 atoms): 962 to 1,322 s each on 8 vCPUs (AMD EPYC, Intel Xeon).", "DD-RSH-CAM single point, with a search for lower states, in our DFT code, 2 runs (70 atoms): 409 to 620 s each on 8 vCPUs (AMD EPYC, Intel Xeon).", "DD-RSH-CAM relaxation, with a search for lower states, in our DFT code, 3 runs (70 atoms): 625 to 1,396 s each on 8 vCPUs (AMD EPYC).", "DD-RSH-CAM band edges of the host in our DFT code (14 atoms): 86 s on 16 vCPUs (AMD EPYC).", "DD-RSH-CAM relaxation of the host's own cell in our DFT code (14 atoms): 487 s on 8 vCPUs (Intel Xeon).", "DD-RSH-CAM band edges of the host in our DFT code (14 atoms): 159 s on 8 vCPUs (AMD EPYC).", "HSE06 single point of a reference in our DFT code, 2 runs (2 atoms): 6 to 10 s each on 8 vCPUs (AMD EPYC).", "r²SCAN single point, with a search for lower states, in our DFT code, 3 runs (70 atoms): 41 to 49 s each on 8 vCPUs (AMD EPYC).", "r²SCAN single point of a reference in our DFT code, 2 runs (2 atoms): 4 to 9 s each on 8 vCPUs (AMD EPYC)."]}